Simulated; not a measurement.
{"formula": "K2Zn3SnAs4", "space_group": "Cm", "property": "orbital make-up of the electronic states", "method": {"name": "r²SCAN+rVV10, with Löwdin's projections of the states", "program": "our DFT code", "known_error": "In our tests on 61 crystals, our DFT code and VASP agreed within 0.05 eV on a centre and 1 point on a share nine times in ten, but another choice of orbitals often changes a share by 10 to 60% of itself, and typically moves a centre by 0.1 eV, or by 0.3 for an early metal's d and 0.7 for a metal's p."}, "notes": ["Our DFT code projects the states on free atoms' orbitals, made orthogonal by Löwdin's method, and our own script averages over energy, so counts and shares are approximate.", "A shell's centre is the mean energy of the middle 80% of its filled states, over all its element's atoms, and its marks are the means around their 10% and 90% points. Its count includes its share of the bonds, so a formally empty shell has one too.", "In our tests against measurement (in arXiv:1505.05245 and arXiv:2007.11150), r²SCAN put the d states of Zn and Cd 1.6 to 3.2 eV too high.", "Energies are from the Fermi level, and states are counted down to −17 eV. A shell may have gaps between its marks, so its centre is a mean and needn't be a level. Weight in a distant band can pull a mark far out, and the centre too.", "Densities of states are of both spins, and are converged to about 5%, except beside narrow peaks and in dips. Those at the Fermi level are averaged over about 0.1 eV, so beside a steep edge they take in its tail.", "The empty d shell of K isn't projected on, though those of Ca, Sr and Ba are. So the other atoms' figures take in part of that weight, and can read up to about a fifth higher than they would beside one of those three.", "The rest of the states lies in shells that aren't named, such as most elements' outer s, or in no orbital, as between the atoms. Most metals' empty p shells aren't projected on, so their neighbours' counts and shares take in part of that weight.", "These states are calculated without spin–orbit coupling, which would split Sn 5p."], "caution": "The crystal's structure or ground state is in some doubt; see the notes after the results.", "structure": {"cell": {"a": 17.814, "b": 4.176, "c": 7.214, "beta": 113.69}, "sites": [["K", "2a", 0, 0, 0], ["K", "2a", 0.4902, 0, 0.4992], ["Zn", "2a", 0.1602, 0, 0.8213], ["Zn", "2a", 0.2863, 0, 0.6119], ["Zn", "2a", 0.6717, 0, 0.3608], ["Sn", "2a", 0.8028, 0, 0.1447], ["As", "2a", 0.1294, 0, 0.4664], ["As", "2a", 0.3548, 0, 1.0013], ["As", "2a", 0.642, 0, 0.9846], ["As", "2a", 0.8477, 0, 0.5367]], "relaxed_in": "r²SCAN+rVV10", "starting_structure": "a calculated one, made by putting other elements into a structure from the Materials Project or the Crystallography Open Database and relaxing it with the learned potential PET-OMat"}, "values": {"filled_shells": {"K 3p": {"electrons_per_atom": 6.0, "centre_eV": -14.73, "lower_mark_eV": -14.9, "upper_mark_eV": -14.6}, "Zn 3d": {"electrons_per_atom": 10.0, "centre_eV": -7.23, "lower_mark_eV": -7.5, "upper_mark_eV": -6.9}, "Sn 5s": {"electrons_per_atom": 1.3, "centre_eV": -8.39, "lower_mark_eV": -12.4, "upper_mark_eV": -5.8}, "Sn 5p": {"electrons_per_atom": 2.3, "centre_eV": null, "lower_mark_eV": null, "upper_mark_eV": -2.3}, "As 4s": {"electrons_per_atom": 1.7, "centre_eV": -10.79, "lower_mark_eV": -12.1, "upper_mark_eV": -5.6}, "As 4p": {"electrons_per_atom": 4.4, "centre_eV": -2.65, "lower_mark_eV": -5.8, "upper_mark_eV": -1.0}}, "states_at_the_fermi_level_per_eV_per_atom": 0.012, "mean_states_per_eV_per_atom_in_ranges_from_the_fermi_level": {"−1.5 to 0 eV": 0.36, "−0.3 to 0 eV": 0.061, "0 to 0.3 eV": 0.01, "0 to 1.5 eV": 0.1}, "shares_at_the_fermi_level_percent": {"As 4p": 80, "Sn 5s": 5, "Zn 3d": 3, "As 4s": 3, "Sn 5p": 2, "the rest": 7}, "states_at_the_fermi_level_per_eV_per_atom_of_its_element": {"Zn 3d": 0.001, "Sn 5s": 0.006, "Sn 5p": 0.002, "As 4s": 0.001, "As 4p": 0.024}}, "ground_state": {"method": "r²SCAN+rVV10", "program": "our DFT code", "energy_above_hull_meV_per_atom": 3, "magnetic_order": "none"}, "notes_on_the_results": {"notes": ["Part of Sn 5p lies far down, among the s bands, which pull its lower mark down to −11.3 eV, and can pull its centre too, which comes out at −4.94 eV, so neither is given as a value.", "Within 1.5 eV of the Fermi level the density of states, per eV and atom and averaged over about 0.1 eV, is highest (0.80) at the lower end of that range. Within 1.5 eV of the Fermi level it is lowest (0.006) at +0.05 eV.", "The remaining notes are on the crystal's structure and ground state.", "The ground state's bands, in r²SCAN+rVV10, touch or overlap only slightly, and that functional can close a real gap."]}, "run_times": {"this_property": ["Our DFT code, r²SCAN+rVV10 single point with density of states (10 atoms, 486 k-points, 2,560-point k-mesh for the density of states): 95 s on 16 vCPUs (AMD EPYC)."]}}